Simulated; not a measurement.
{"formula": "MnSbTe2I", "space_group": "C2/m", "property": "Bader charges", "method": {"name": "r²SCAN+rVV10, with Bader's analysis of the density", "program": "our DFT code", "known_error": "In our tests on over 100 crystals, our DFT code's and VASP's mean charges of an element differed by 0.01 e in the median, and by about 0.3 e at most, in perchlorates, where our DFT code's match a calculation with all the electrons."}, "notes": ["Sites are numbered by element in the order of the structure's list, and are given only where an element's atoms differ by 0.05 e or more.", "A Bader charge is not an oxidation state: in a salt it's usually smaller, and in an alloy it also counts how the atoms share the space.", "Our own script averages the atoms' charges, and gives any maximum of the density on a bond between two like atoms of a non-metal or metalloid to those atoms.", "The values leave out spin–orbit coupling.", "The remaining notes are on the crystal's structure and ground state.", "Without a U, the gap in r²SCAN+rVV10 of a compound with moments on an open d shell can be several times too narrow.", "With spin–orbit coupling a gap in r²SCAN+rVV10 is usually too narrow, so it needn't be nearer the real one than the gap without.", "r²SCAN+rVV10 can choose the wrong magnetic order, or give one to a crystal that really has none."], "caution": "The crystal's structure or ground state is in some doubt; see the notes after the results.", "structure": {"cell": {"a": 13.977, "b": 4.22, "c": 10.673, "beta": 89.51}, "sites": [["Mn", "2a", 0, 0, 0], ["Mn", "2c", 0, 0, 0.5], ["Sb", "4i", 0.2877, 0, 0.187], ["Te", "4i", 0.0735, 0, 0.7538], ["Te", "4i", 0.3633, 0, 0.9404], ["I", "4i", 0.3692, 0, 0.5726]], "relaxed_in": "r²SCAN+rVV10", "starting_structure": "a calculated one, made by putting other elements into a structure from the Materials Project or the Crystallography Open Database and relaxing it with the learned potential PET-OMat"}, "values": {"mean_charges_e": {"Mn": 1.06, "Sb": 0.64, "Te": -0.55, "I": -0.59}, "charges_of_unlike_sites_e": {"Mn1": 0.99, "Mn2": 1.13}, "mean_basin_volumes_Å3": {"Mn": 13.8, "Sb": 27.6, "Te": 36.0, "I": 44.0}}, "ground_state": {"method": "r²SCAN+rVV10", "program": "our DFT code", "energy_above_hull_meV_per_atom": 10, "magnetic_order": "antiferromagnetic"}, "notes_on_the_results": {"notes": ["The remaining notes are on the crystal's structure and ground state.", "The ground state's band edges weren't searched for again with spin–orbit coupling, so its gap with that may be too wide."]}, "run_times": {"this_property": ["Our DFT code, r²SCAN+rVV10 single point with Bader charges (20 atoms, 72 k-points, spin-polarised): 93 s on 16 vCPUs (Intel Xeon)."]}}